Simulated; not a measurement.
{"formula": "WMoTe2S2", "space_group": "P-6m2", "property": "electronic permittivity and Born charges", "method": {"name": "HSE06 perturbation theory, with the ions held, on the structure from r²SCAN+rVV10", "program": "dft", "known_error": "In our tests of HSE06 on 19 crystals without moments, the electronic permittivity was typically 2% from the measured one, and at worst 35% too low."}, "notes": ["HSE06, or a U, can also open a gap in a crystal that is really a metal, and an insulator's response then doesn't apply to it.", "The indices and the reflectance, at normal incidence, hold well below the gap and above the vibrations, and the polarisability is by Clausius and Mossotti's relation. A single permittivity is a mean over directions, and the single index and the reflectance follow from the mean electronic permittivity. The principal indices are listed lowest first, and the birefringence is their spread.", "Tensors have x along a and y in the plane of a and b, and a Born tensor is that of the atom at its site's listed position, with a row for each direction of the field.", "The structure's stability wasn't tested in HSE06.", "The remaining notes are on the crystal's structure and ground state.", "The ground state's two gaps alone don't show whether spin–orbit coupling has inverted the bands."], "caution": "Some of these results are doubtful; see the notes after them.", "structure": {"cell": {"a": 3.334, "c": 13.416}, "sites": [["W", "1a", 0, 0, 0], ["Mo", "1d", "1/3", "2/3", 0.5], ["Te", "2g", 0, 0, 0.3601], ["S", "2h", "1/3", "2/3", 0.1126]], "relaxed_in": "r²SCAN+rVV10", "starting_structure": "a calculated one from the Alexandria database"}, "values": {"electronic_permittivity": 13.6, "refractive_index": 3.68, "principal_refractive_indices": [2.588, 4.123, 4.123], "birefringence": 1.534, "reflectance_below_the_gap": 0.328, "electronic_polarisability_Å3_per_formula_unit": 24.9, "electronic_permittivity_tensor": [[17.0, 0, 0], [0, 17.0, 0], [0, 0, 6.7]], "born_charges_e": [{"site": "W", "mean": -0.51, "tensor": [[-0.45, 0, 0], [0, -0.45, 0], [0, 0, -0.64]]}, {"site": "Mo", "mean": -2.47, "tensor": [[-3.32, 0, 0], [0, -3.32, 0], [0, 0, -0.78]]}, {"site": "Te", "mean": 1.22, "tensor": [[1.65, 0, 0], [0, 1.65, 0], [0, 0, 0.36]]}, {"site": "S", "mean": 0.27, "tensor": [[0.23, 0, 0], [0, 0.23, 0], [0, 0, 0.35]]}]}, "ground_state": {"method": "r²SCAN+rVV10", "program": "dft", "energy_above_hull_meV_per_atom": 90, "magnetic_order": "none"}, "notes_on_the_results": {"notes": ["Those differ slightly, which adds to the error of any difference between the runs, and can by itself fail a check.", "The field's first k-mesh was too coarse, so HSE06's response is from a finer one.", "The crystal has no gap in r²SCAN+rVV10, and a separate run found one of 0.13 eV in HSE06. Band gap in HSE06, with spin–orbit coupling: 0.11 eV, against 0.13 eV without it. With it the least direct gap is 0.20 eV.", "Where the gap without exact exchange is narrow or closed, as it is here, HSE06's electronic permittivity can be far off.", "The remaining notes are on the crystal's structure and ground state.", "The ground state's bands, in r²SCAN+rVV10, touch or overlap only slightly, and that functional can close a real gap."]}, "run_times": {"this_property": ["HSE06 single point (6 atoms, 98 k-points): 10 s on 16 vCPUs (AMD EPYC).", "HSE06 DFPT permittivity and Born charges with their ground state (6 atoms, 98 k-points): 5.0 min on 16 vCPUs (AMD EPYC).", "HSE06 DFPT permittivity and Born charges with their ground state (6 atoms, 363 k-points, further k-points of its own for the field's response): 2.8 min on 32 vCPUs (Intel Xeon).", "Together these used 2.8 vCPU-hours."]}}